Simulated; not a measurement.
{"formula": "Ca6MoO8", "space_group": "I4/mmm", "property": "surface energy and band edges", "of": {"face": "(1 1 0)", "terminations": ["Ca2MoO4, with O at 2.05 Å beneath it as cut", "O, with Ca4O2 at 0.32 Å beneath it as cut"]}, "method": {"name": "r²SCAN+U (U = 2.7 eV on Mo) on a slab, with HSE06 for the band edges that are marked so", "program": "dft", "known_error": "Magnets with a gap are untested, and on ten faces of other crystals ionisation energies were on average 0.8 eV too low in r²SCAN and 0.4 eV off in HSE06, and up to 1.7 and 1.1 too low. No slab in those tests had a U."}, "notes": ["Those differ slightly, which adds to the error of any difference between the runs, and can by itself fail a check.", "The slab was started in the crystal's magnetic order, and no other was tried at the face.", "The band edges are the crystal's own, and leave out the face's states in the gap, which either side may hold.", "The moments are sizes, for each element's outermost atoms, however deep those lie. Each is within a sphere whose radius is about 0.4 of its atom's shortest bond, so a change in that bond at the face changes the value by that alone.", "The cut breaks 13.3 Ca–O (2.36 to 2.38 Å) and 2.2 Mo–O (2.05 Å) bonds per nm², for the two new faces together.", "The slab's two sides differ, so its energy and stress are their means, and any pair of numbers is in the order of the terminations.", "The slab is bare and stoichiometric. A learned potential (PET-OMat) chose its cut and starting positions, from which r²SCAN+U relaxed it, with its middle held. A reconstruction may have been missed.", "The remaining notes are on the crystal's structure and ground state.", "The gap in r²SCAN+U may be too narrow, but a U on Mo or W can also open a gap in a crystal that is really a metal.", "r²SCAN+U can choose the wrong magnetic order, or give one to a crystal that really has none.", "With a U, an order of the d orbitals can distort a crystal far more than it really does."], "caution": "Some of these results are doubtful; see the notes after them.", "values": {"mean_surface_energy_J_per_m2": 0.84, "ionisation_energy_eV": [3.33, 3.05], "electron_affinity_eV": [1.73, 1.45], "ionisation_energy_hse06_eV": [3.2, 2.88], "electron_affinity_hse06_eV": [1.39, 1.06], "filled_surface_states_above_valence_top_eV": 0.5, "mean_tensile_surface_stress_averaged_over_directions_N_per_m": 1.5, "outer_atoms_move_out_from_slab_middle_A": [{"O": {"least": -0.11, "greatest": 0.01}, "Ca": 0.07, "Mo": {"least": -0.25, "greatest": -0.15}}, {"O": -0.11}], "moment_within_spheres_of_topmost_atoms_μB": [{"Mo": 1.04}, {"Mo": 1.12}], "their_moment_within_spheres_in_the_crystal_μB": [{"Mo": 1.12}, {"Mo": 1.12}]}, "structure": {"cell": {"a": 6.682, "c": 9.524}, "sites": [["Ca", "4c", 0, 0.5, 0], ["Ca", "8f", 0.25, 0.25, 0.25], ["Mo", "2a", 0, 0, 0], ["O", "4d", 0, 0.5, 0.25], ["O", "4e", 0, 0, 0.225], ["O", "8h", 0.2166, 0.2166, 0]], "relaxed_in": "r²SCAN+U (U = 2.7 eV on Mo)", "starting_structure": "a calculated one from the Alexandria database", "slab": {"atoms": 150, "thickness_A": 23.6, "surface_cell": {"a": 9.45, "b": 9.52, "gamma": 90.0}}}, "ground_state": {"method": "r²SCAN+U", "program": "dft", "energy_above_hull_meV_per_atom": 9, "magnetic_order": "antiferromagnetic"}, "notes_on_the_results": {"notes": ["In HSE06 the crystal and the slab may have their open shells in different states, so its band edges are less sure.", "In the slab's middle, the orbitals that have a U started from the crystal's own filling. Near its faces they went on from a thinner slab's, which had started from that too. The free atoms were slightly shaken. Some or all of the outer Mo ions ended in another filling than the crystal's. The outer ions' other fillings weren't searched, and one may lie lower.", "The remaining notes are on the crystal's structure and ground state.", "The crystal's structure is within 0.1 Å of space group Fm-3m.", "The crystal's relaxation began in space group Fm-3m with 15 atoms in the primitive cell, and didn't keep that symmetry."]}, "run_times": {"this_property": ["The learned potential PET-OMat, first guess at the structure, which DFT may not use (30 atoms): 11 s on 4 vCPUs (AMD EPYC).", "The learned potential PET-OMat, screening and relaxations of candidate slabs, 4 runs: from 61 s (at most 96 atoms, 1 face) to 4.3 min (at most 200 atoms, 7 faces) on 16 vCPUs (AMD EPYC), summing to 8.3 min.", "r²SCAN+U single point, 13 runs (spin-polarised): from 17 s (30 atoms, 54 k-points) to 8.0 min (150 atoms, 9 k-points, cell with vacuum) on 16 vCPUs, summing to 33 min.", "r²SCAN+U single point, 2 runs (30 atoms, spin-polarised): 23 s (3×3×3 k-mesh) and 28 s (30 k-points) on 4 vCPUs (AMD EPYC).", "r²SCAN+U relaxation in a fixed cell, 10 runs (spin-polarised): from 54 s (30 atoms, 30 k-points, 6 steps) to 8.9 min (90 atoms, 4 k-points, cell with vacuum, 10 steps) on 16 vCPUs, summing to 43 min.", "r²SCAN+U single point with band energies, 3 runs (spin-polarised, cell with vacuum): from 5.4 min (90 atoms, 9 k-points, bands at 20 k-points) to 13 min (150 atoms, 9 k-points, bands at 14 k-points) on 16 vCPUs (AMD EPYC), summing to 26 min.", "r²SCAN+U single point with band energies (30 atoms, 3×3×3 k-mesh, bands at 1 k-point, spin-polarised): 25 s on 4 vCPUs (AMD EPYC).", "HSE06 single point with band energies (30 atoms, 3×3×3 k-mesh, bands at 3 k-points, spin-polarised): 76 s on 16 vCPUs (AMD EPYC).", "PBEsol+U single point, 2 runs (30 atoms, 8 k-points, spin-polarised): 12 s each on 4 vCPUs (AMD EPYC).", "PBEsol+U search for the lowest filling of the orbitals (30 atoms, 8 k-points, spin-polarised, light settings): 68 s on 4 vCPUs (AMD EPYC).", "HSE06 single point with band energies (30 atoms, 3×3×3 k-mesh, bands at 3 k-points, spin-polarised): 3.5 min on 32 vCPUs (AMD EPYC).", "HSE06 single point (60 atoms, 4 k-points, spin-polarised, cell with vacuum): 46 min on 16 vCPUs (AMD EPYC).", "HSE06 single point (90 atoms, 4 k-points, spin-polarised, cell with vacuum): 1.9 h on 32 vCPUs (AMD EPYC).", "HSE06 single point, unfinished (60 atoms, 6 k-points, spin-polarised, cell with vacuum): 10 h on 16 vCPUs (AMD EPYC).", "Together these used 264 vCPU-hours.", "These runs were for 3 cuts of its faces together."]}}